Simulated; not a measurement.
{"material": "amorphous SiO₂/largely crystalline HfO₂ with an oxide layer of 50% Be and 50% P", "family": "dipole layers between amorphous silica and largely crystalline hafnia", "design": {"dopant": "Be", "codopant": "P", "share": 50}, "added_cations_1e14_per_cm2": {"Be": 3.63, "P": 3.63}, "method": "Learned potentials made this structure. NEP89 quenched the two films, and PET-MAD relaxed them, and then, with every mass set to 25 u, melted the middle of the stack at 5000 K, held it at 3200 K for 4.5 ps, cooled it to 1400 K in 9 ps and then to 100 K, and relaxed it. r²SCAN at 500 eV (PAW, Γ point, dipole correction) then relaxed it for up to 12 steps, towards 0.12 eV/Å. Atoms tagged 0 stayed where the potentials put them, and those tagged 2 moved as one body. The undoped stacks' and crystalline oxides' values were calculated beforehand in the DFT code, with the same PAW files. A threshold shift is the vacuum step of a blank, which is the same stack with a layer of HfO₂, less this stack's. In trials with P alone, no chain of bonds joined the silica to the hafnia in 3 of 16 cells. The shift of such a cell is that of two separate faces with the oxide between them, and not of a bonded gate stack.", "check_against_measurements": "This method missed its check: for six elements, differences between mean shifts were 0.32 V off, where 0.25 was allowed and predicting no change gives 0.44. That supports a large change's direction, and not its size. The other quantities are unchecked. No measured shift was compared for Be. No measured shift was compared for P.", "limits": "There is no silicon channel, gate metal or fixed charge, and the layer was put at the interface by hand. The potentials have no explicit long-range electrostatics. PET-MAD's energies favour large dipoles more than r²SCAN's do, so it probably exaggerates differences between layers. The slab's free faces can set its gap. The melt's height is fixed by an assumed volume for each oxide, which the added thickness mostly repeats.", "note": "This is one small glass. Its step scatters from glass to glass by 0.6 to 1.2 V, depending on the layer, so only the mean of many is a prediction. A state's shares are as the DFT code divides it among the atoms, and another division would give other shares.", "zero_of_the_shifts": "The blank only adds HfO₂ to HfO₂, which should shift nothing, yet its vacuum step lies 0.26 ± 0.05 V from that of the stack with no layer, for an unknown cause. So the zero of these shifts is unsure by about that much, and those from the blank were mostly more negative than the measured ones. This layer's mean shift is negative from the blank and positive from the stack with no layer, so the calculation doesn't show which way it moves a threshold.", "threshold_shift_of_all_cells_V": {"mean": -0.254, "standard_error": 0.106, "cells": 126, "mean_from_the_stack_with_no_layer": 0.026}, "r2SCAN": {"vacuum_step_hafnia_less_silica_eV": -2.353, "slab_gap_eV": 3.031, "highest_filled_state_shares": {"O": 0.95, "Si": 0.03, "Hf": 0.0, "P": 0.0, "Be": 0.02}, "lowest_empty_state_shares": {"O": 0.41, "Si": 0.0, "Hf": 0.59, "P": 0.0, "Be": 0.0}, "threshold_shift_V": 0.531, "largest_force_left_eV_per_angstrom": 0.117, "dopants": {"Be": {"effective_coordination_number": 3.0, "oxygen_bond_angstrom": 1.565, "share_of_its_oxygens_on_Si": 0.38, "share_of_its_oxygens_on_Hf": 0.31}, "P": {"effective_coordination_number": 3.95, "oxygen_bond_angstrom": 1.538, "share_of_its_oxygens_on_Si": 0.38, "share_of_its_oxygens_on_Hf": 0.38}}, "Si_O_Si_bridges": 42, "oxygens_on_one_Si": 12, "O_O_bonds": 0}, "structure_from_the_learned_potentials": {"cell_angstrom": [10.5, 10.5, 29.0], "elements": "O O Si O O O O O O Si Si Si Si O O Si O Si O O O Si Si O O Si O O Si O O O O Si O Si Si O O Si O O O O O O O O Si O O O Si O O O O Si Si Si Si O Si Si O O O O O Si O O Hf O O Hf O Hf Hf O O O Hf Hf O O Hf O Hf O Hf O O O Hf O Hf O O O O O Hf O O O O O O O O O O O O O O O O Hf O O Hf Hf O O O Hf O O Hf Hf O O O Hf O O Hf Hf O Hf Hf Hf O P O O O Be P P O Be O O Be P O O O O Be O O O", "tags": "1100100101001000111011101110101010011110011010010110010101100001001110102121212121212111222222121111122122221112111121111112112222112222122121221111111111111111111111", "positions_angstrom": [[8.909, 5.42, 11.404], [4.339, 8.696, 9.92], [0.344, 5.976, 6.244], [9.718, 9.804, 5.432], [5.571, 2.026, 10.408], [4.152, 6.838, 7.93], [7.251, 0.693, 5.316], [9.738, 5.242, 13.886], [0.529, 8.757, 7.551], [6.285, 6.62, 12.752], [0.458, 9.596, 8.923], [3.5, 6.407, 6.503], [3.738, 4.927, 11.962], [6.832, 5.11, 6.794], [0.654, 3.058, 7.975], [5.507, 4.121, 6.662], [6.907, 10.358, 9.768], [1.829, 7.13, 12.518], [7.942, 6.014, 9.005], [6.113, 8.684, 7.936], [2.314, 5.691, 11.902], [5.363, 3.528, 9.812], [7.548, 5.69, 10.488], [4.323, 5.068, 6.046], [1.703, 2.333, 10.354], [2.906, 9.052, 10.63], [3.32, 2.422, 15.278], [5.189, 3.599, 8.17], [0.524, 2.117, 9.259], [5.562, 2.706, 5.79], [4.848, 5.997, 12.531], [8.28, 10.356, 7.52], [5.839, 10.382, 12.156], [6.818, 10.139, 8.203], [4.544, 0.043, 5.4], [1.728, 1.295, 11.632], [2.676, 2.883, 13.879], [6.299, 8.013, 13.727], [9.965, 9.424, 10.217], [5.759, 1.071, 5.953], [3.595, 9.379, 7.55], [4.126, 4.32, 10.506], [2.562, 0.065, 11.047], [9.48, 6.137, 7.173], [6.562, 7.606, 16.49], [8.721, 3.647, 7.524], [3.735, 7.748, 5.541], [1.785, 8.765, 9.534], [0.486, 8.895, 5.916], [9.628, 2.496, 10.05], [6.884, 6.952, 11.281], [1.92, 6.02, 6.721], [4.563, 8.34, 8.354], [7.892, 1.3, 11.638], [1.916, 9.595, 5.472], [6.674, 4.339, 10.407], [0.292, 7.362, 5.347], [5.645, 8.158, 15.34], [6.482, 0.789, 11.008], [8.717, 0.44, 6.048], [3.476, 9.358, 5.922], [0.119, 4.393, 5.765], [10.071, 3.192, 6.759], [9.286, 2.05, 11.577], [9.642, 1.796, 6.046], [0.574, 0.648, 8.547], [2.936, 8.205, 12.014], [3.766, 3.771, 13.057], [1.271, 3.596, 13.988], [8.234, 5.179, 7.661], [0.122, 1.27, 12.065], [5.866, 0.78, 7.55], [6.629, 5.872, 22.157], [4.997, 4.535, 17.46], [4.88, 6.986, 21.866], [10.138, 4.914, 17.472], [6.628, 4.499, 23.629], [4.877, 4.853, 19.407], [1.382, 3.208, 23.257], [8.683, 8.185, 18.356], [3.131, 4.5, 23.628], [6.649, 0.598, 20.035], [8.38, 8.459, 23.253], [4.96, 1.527, 19.334], [1.383, 9.714, 21.67], [5.019, 9.844, 18.294], [8.063, 3.848, 19.517], [0.625, 5.998, 19.251], [3.129, 5.872, 22.154], [3.13, 9.749, 23.629], [10.13, 0.626, 22.153], [10.13, 4.502, 23.63], [3.13, 2.058, 23.684], [6.63, 7.308, 23.682], [7.068, 7.021, 18.368], [1.382, 4.463, 21.673], [1.375, 7.428, 18.051], [0.439, 9.14, 17.869], [6.113, 3.138, 19.638], [9.308, 8.879, 15.583], [10.096, 0.198, 20.051], [8.378, 4.464, 21.674], [8.38, 3.208, 23.257], [2.616, 8.552, 19.335], [10.13, 2.06, 23.681], [3.129, 7.308, 23.68], [4.88, 1.737, 21.866], [10.13, 7.311, 23.681], [9.969, 3.571, 15.981], [3.092, 5.578, 20.088], [9.574, 0.78, 15.008], [8.378, 9.713, 21.669], [0.834, 1.473, 17.92], [4.43, 7.162, 14.934], [2.528, 1.567, 12.969], [3.243, 0.609, 20.016], [8.38, 6.988, 21.865], [3.482, 3.139, 19.112], [6.738, 5.595, 20.032], [8.243, 9.867, 19.485], [0.16, 6.549, 16.693], [8.364, 2.643, 18.006], [9.654, 1.654, 16.88], [6.63, 0.623, 22.156], [8.686, 0.018, 17.617], [4.726, 1.412, 17.239], [10.129, 9.752, 23.623], [1.381, 8.459, 23.253], [4.88, 9.71, 21.672], [1.382, 1.74, 21.866], [1.404, 10.463, 19.059], [1.617, 4.188, 19.61], [4.881, 4.461, 21.671], [6.631, 2.058, 23.682], [6.631, 9.75, 23.628], [4.881, 8.456, 23.255], [1.673, 4.249, 17.586], [8.38, 1.739, 21.865], [3.13, 0.623, 22.157], [3.43, 3.541, 16.864], [1.38, 6.988, 21.864], [4.589, 8.528, 19.802], [10.129, 5.874, 22.157], [4.881, 3.207, 23.255], [10.134, 3.765, 19.534], [3.039, 6.598, 15.323], [4.971, 9.656, 15.775], [8.875, 3.321, 12.632], [4.959, 6.898, 18.779], [9.394, 9.084, 17.148], [4.304, 10.397, 17.003], [8.75, 4.854, 12.844], [6.69, 8.449, 19.819], [0.054, 4.077, 14.628], [2.766, 7.317, 16.629], [2.068, 6.988, 14.193], [6.594, 9.719, 13.241], [8.988, 9.92, 14.503], [7.439, 10.131, 14.427], [2.831, 10.249, 17.087], [9.431, 9.518, 13.093], [7.323, 5.397, 13.309], [10.083, 8.875, 11.715], [8.261, 5.343, 18.12], [3.137, 5.112, 15.494], [0.392, 7.617, 12.121]]}, "structure_after_r2SCAN": {"cell_angstrom": [10.5, 10.5, 29.0], "elements": "O O Si O O O O O O Si Si Si Si O O Si O Si O O O Si Si O O Si O O Si O O O O Si O Si Si O O Si O O O O O O O O Si O O O Si O O O O Si Si Si Si O Si Si O O O O O Si O O Hf O O Hf O Hf Hf O O O Hf Hf O O Hf O Hf O Hf O O O Hf O Hf O O O O O Hf O O O O O O O O O O O O O O O O Hf O O Hf Hf O O O Hf O O Hf Hf O O O Hf O O Hf Hf O Hf Hf Hf O P O O O Be P P O Be O O Be P O O O O Be O O O", "tags": "1100100101001000111011101110101010011110011010010110010101100001001110102121212121212111222222121111122122221112111121111112112222112222122121221111111111111111111111", "positions_angstrom": [[8.882, 5.406, 11.364], [4.327, 8.677, 9.922], [0.344, 5.976, 6.244], [9.718, 9.804, 5.432], [5.536, 2.024, 10.399], [4.152, 6.838, 7.93], [7.251, 0.693, 5.316], [9.683, 5.231, 13.845], [0.529, 8.757, 7.551], [6.224, 6.58, 12.67], [0.458, 9.596, 8.923], [3.5, 6.407, 6.503], [3.674, 4.904, 11.886], [6.832, 5.11, 6.794], [0.654, 3.058, 7.975], [5.507, 4.121, 6.662], [6.901, 10.361, 9.767], [1.77, 7.11, 12.453], [7.931, 6.028, 8.987], [6.113, 8.684, 7.936], [2.258, 5.677, 11.834], [5.338, 3.517, 9.795], [7.518, 5.68, 10.452], [4.323, 5.068, 6.046], [1.668, 2.336, 10.356], [2.886, 9.025, 10.61], [3.211, 2.358, 15.168], [5.189, 3.599, 8.17], [0.502, 2.116, 9.25], [5.562, 2.706, 5.79], [4.793, 5.963, 12.444], [8.28, 10.356, 7.52], [5.771, 10.379, 12.124], [6.818, 10.139, 8.203], [4.544, 0.043, 5.4], [1.678, 1.247, 11.583], [2.614, 2.842, 13.758], [6.209, 7.969, 13.631], [9.926, 9.418, 10.172], [5.759, 1.071, 5.953], [3.595, 9.379, 7.55], [4.076, 4.306, 10.438], [2.535, 0.048, 10.971], [9.48, 6.137, 7.173], [6.472, 7.567, 16.369], [8.721, 3.647, 7.524], [3.735, 7.748, 5.541], [1.757, 8.719, 9.533], [0.486, 8.895, 5.916], [9.596, 2.482, 10.034], [6.85, 6.946, 11.227], [1.92, 6.02, 6.721], [4.563, 8.34, 8.354], [7.842, 1.301, 11.641], [1.916, 9.595, 5.472], [6.644, 4.335, 10.394], [0.292, 7.362, 5.347], [5.549, 8.1, 15.216], [6.441, 0.788, 10.994], [8.717, 0.44, 6.048], [3.476, 9.358, 5.922], [0.119, 4.393, 5.765], [10.071, 3.192, 6.759], [9.248, 2.02, 11.552], [9.642, 1.796, 6.046], [0.574, 0.648, 8.547], [2.891, 8.193, 12.003], [3.716, 3.733, 12.969], [1.208, 3.563, 13.801], [8.234, 5.179, 7.661], [0.075, 1.209, 12.026], [5.866, 0.78, 7.55], [6.528, 5.711, 21.975], [4.947, 4.413, 17.314], [4.779, 6.824, 21.684], [10.036, 4.794, 17.289], [6.527, 4.338, 23.448], [4.775, 4.731, 19.246], [1.281, 3.047, 23.076], [8.616, 8.04, 18.207], [3.03, 4.338, 23.446], [6.55, 0.458, 19.854], [8.279, 8.298, 23.071], [4.864, 1.404, 19.165], [1.282, 9.553, 21.489], [4.9, 9.715, 18.111], [7.951, 3.711, 19.308], [0.476, 5.856, 19.138], [3.028, 5.711, 21.973], [3.028, 9.588, 23.447], [10.029, 0.464, 21.971], [10.029, 4.341, 23.448], [3.029, 1.897, 23.502], [6.529, 7.147, 23.5], [6.983, 6.889, 18.2], [1.28, 4.302, 21.492], [1.257, 7.281, 17.953], [0.355, 9.009, 17.707], [6.01, 3.005, 19.478], [9.233, 8.742, 15.434], [10.004, 0.056, 19.88], [8.277, 4.302, 21.493], [8.279, 3.047, 23.075], [2.52, 8.438, 19.182], [10.029, 1.899, 23.5], [3.028, 7.147, 23.498], [4.779, 1.576, 21.685], [10.029, 7.15, 23.499], [9.924, 3.439, 15.812], [2.97, 5.441, 19.908], [9.527, 0.644, 14.863], [8.277, 9.552, 21.487], [0.733, 1.39, 17.788], [4.359, 7.065, 14.853], [2.496, 1.49, 12.912], [3.143, 0.491, 19.847], [8.278, 6.827, 21.684], [3.385, 3.016, 18.942], [6.642, 5.464, 19.863], [8.154, 9.727, 19.302], [0.088, 6.432, 16.552], [8.231, 2.517, 17.792], [9.566, 1.537, 16.711], [6.529, 0.462, 21.975], [8.62, -0.112, 17.454], [4.657, 1.303, 17.072], [10.028, 9.59, 23.441], [1.28, 8.298, 23.072], [4.779, 9.549, 21.49], [1.28, 1.579, 21.684], [1.32, 10.344, 18.872], [1.494, 4.023, 19.438], [4.78, 4.3, 21.49], [6.53, 1.897, 23.501], [6.53, 9.588, 23.446], [4.78, 8.295, 23.074], [1.579, 4.183, 17.442], [8.279, 1.578, 21.684], [3.029, 0.462, 21.976], [3.343, 3.477, 16.725], [1.279, 6.827, 21.683], [4.497, 8.391, 19.612], [10.028, 5.713, 21.976], [4.78, 3.046, 23.073], [10.017, 3.609, 19.34], [2.955, 6.536, 15.238], [4.84, 9.582, 15.602], [8.853, 3.307, 12.606], [4.865, 6.763, 18.612], [9.324, 8.95, 16.997], [4.192, 10.31, 16.84], [8.704, 4.839, 12.795], [6.591, 8.32, 19.632], [-0.011, 3.994, 14.472], [2.687, 7.229, 16.558], [1.982, 6.955, 14.13], [6.525, 9.683, 13.177], [8.883, 9.803, 14.389], [7.34, 10.058, 14.398], [2.717, 10.187, 16.933], [9.232, 9.417, 12.955], [7.268, 5.366, 13.242], [10.002, 8.828, 11.631], [8.158, 5.212, 17.935], [3.037, 5.045, 15.382], [0.334, 7.596, 12.06]]}, "run_times": ["melt and quench of 2 cells with the learned potential PET-MAD, 64 runs (166 atoms): 2,256 to 5,092 s each on 4 vCPUs (AMD EPYC, Intel Xeon).", "r²SCAN relaxation, 126 runs (166 atoms): 120 to 810 s each on 16 vCPUs (AMD EPYC, Intel Xeon).", "HSE06 single point, 4 runs (166 atoms): 592 to 668 s each on 16 vCPUs (AMD EPYC, Intel Xeon)."]}